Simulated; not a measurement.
{"formula": "YPt3O6", "space_group": "Cmmm", "property": "band gap", "method": {"name": "HSE06, without phonons or spin–orbit coupling", "program": "dft", "known_error": "In our tests HSE06 and r²SCAN disagreed on which magnets are half-metals, as on Co₂MnSi and Co₂FeSi, and we have no test of one spin's gap against measurement."}, "notes": ["HSE06 exaggerates a metal's splitting of the spins, and can make a half-metal of one that really has no such gap, or no moments.", "The calculation keeps the crystal's symmetry, so it could miss a gap that needs orbitals or charges to order, or atoms to pair.", "The remaining notes are on the crystal's structure and ground state.", "Without a U, r²SCAN can turn an insulating oxide or halide with moments into a metal.", "r²SCAN can give a metal moments that are too large, or that the real one lacks, and can choose the wrong order."], "caution": "Some of these results are doubtful; see the notes after them.", "structure": {"cell": {"a": 7.041, "b": 10.041, "c": 3.477}, "sites": [["Y", "2a", 0, 0, 0], ["Pt", "2b", 0.5, 0, 0], ["Pt", "4f", 0.25, 0.25, 0.5], ["O", "4j", 0, 0.1505, 0.5], ["O", "8p", 0.2107, 0.3683, 0]], "relaxed_in": "r²SCAN", "starting_structure": "a calculated one from the Alexandria database"}, "values": {"band_gap_eV": 0.0, "gap_of_one_spin_eV": 1.33, "sizes_of_the_largest_moments_within_atomic_spheres_μB": {"Pt": 0.28}}, "ground_state": {"method": "r²SCAN", "program": "dft", "energy_above_hull_meV_per_atom": 107, "band_gap_eV": 0.0, "band_gap_with_spin_orbit_eV": 0.0, "magnetic_order": "ferromagnetic", "kind_of_order_is_decided_in_this_method": false}, "notes_on_the_results": {"notes": ["It is a half-metal in HSE06: the minority spin has a gap of 1.33 eV, with the Fermi level about 1.2 eV above the gap's lower edge.", "In r²SCAN it isn't a half-metal.", "HSE06's run for the gap ends with other moments than the ground state's: the net moment per formula unit goes from 0.30 to 1.00 μB."]}, "run_times": {"this_property": ["HSE06 single point with band energies, 2 runs (10 atoms, 128 k-points, bands at 6 k-points, spin-polarised): 37 to 41 s each on 16 vCPUs (AMD EPYC).", "PBEsol+U single point, 6 runs (10 atoms, 24 k-points, spin-polarised): 4 to 6 s each on 4 vCPUs, summing to 34 s.", "PBEsol+U search for the lowest filling of the orbitals (10 atoms, 24 k-points, spin-polarised, light settings): 27 s on 4 vCPUs (Intel Xeon).", "Together these used 25 vCPU-minutes."]}}